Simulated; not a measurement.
{"formula": "Sc2CO", "space_group": "C2/c", "property": "Bader charges", "method": {"name": "r²SCAN, with Bader's analysis of the density", "program": "our DFT code", "known_error": "In our tests on over 100 crystals, our DFT code's and VASP's mean charges of an element differed by 0.01 e in the median, and by about 0.3 e at most, in perchlorates, where our DFT code's match a calculation with all the electrons."}, "notes": ["A Bader charge is not an oxidation state: in a salt it's usually smaller, and in an alloy it also counts how the atoms share the space.", "Our own script averages the atoms' charges, and gives any maximum of the density on a bond between two like atoms of a non-metal or metalloid to those atoms.", "Electrons between the atoms, as in an electride, count as an atom's unless the density has a maximum there."], "caution": "The crystal's structure or ground state is in some doubt; see the notes after the results.", "structure": {"cell": {"a": 6.452, "b": 12.893, "c": 5.606, "beta": 125.05}, "sites": [["Sc", "8f", 0.24, 0.0627, 0.2402], ["Sc", "8f", 0.2448, 0.1877, 0.74], ["C", "4e", 0, 0.1889, 0.25], ["C", "4e", 0, 0.9361, 0.25], ["O", "4e", 0, 0.4391, 0.25], ["O", "4e", 0, 0.686, 0.25]], "relaxed_in": "r²SCAN", "starting_structure": "a calculated one from the Alexandria database"}, "values": {"mean_charges_e": {"Sc": 1.81, "C": -2.13, "O": -1.49}, "mean_basin_volumes_Å3": {"Sc": 9.1, "C": 16.2, "O": 13.2}}, "ground_state": {"method": "r²SCAN", "program": "our DFT code", "energy_above_hull_meV_per_atom": 11, "magnetic_order": "none"}, "notes_on_the_results": {"notes": ["The remaining notes are on the crystal's structure and ground state.", "The crystal lies 11 meV per atom above another structure of this formula, one from our own calculations in space group I4_1/amd.", "The ground state's bands, in r²SCAN, touch or overlap only slightly, and that functional can close a real gap."]}, "run_times": {"this_property": ["Our DFT code, r²SCAN single point with Bader charges (16 atoms, 480 k-points): 16 s on 16 vCPUs (AMD EPYC)."]}}